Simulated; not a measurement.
{"formula": "Rh2MnGa", "space_group": "P4/mmm", "property": "relaxed structure and formation energy", "method": {"name": "r²SCAN", "program": "dft", "known_error": "On magnetic metals in our tests, it missed measured formation enthalpies by 0.08 eV per atom and volumes by 2% on average. Its competing phases and elements may have used any of our builds. Put on one zero, their energies agreed within 0.13 meV per atom in nine of ten, but about one magnetic run in fifty ended in another state."}, "notes": ["A learned potential took the relaxation's first steps, and DFT finished it. No distortion of lower symmetry was looked for, except any that an order of spins or orbitals brings, so the crystal may be unstable against one.", "The hull is built from a list of measured and predicted phases of these elements, in the same method. Most of those were relaxed by a learned potential and then loosely by DFT, which in a few left the potential's cell as it was.", "In our tests the cohesive energies of 22 transition metals missed by 0.4 eV per atom on average, and a compound carries its elements' errors in proportion.", "The states at the Fermi level are averaged over about 0.1 eV.", "r²SCAN can give a metal moments that are too large, or that the real one lacks, and can choose the wrong order."], "caution": "Some of these results are doubtful; see the notes after them.", "values": {"formation_energy_eV_per_atom": -0.657, "energy_above_hull_meV_per_atom": 24, "cohesive_energy_eV_per_atom": 4.89, "band_gap_eV": 0.0, "states_at_fermi_level_per_eV_per_atom": 0.38, "unenhanced_sommerfeld_coefficient_mJ_per_K2_per_mol_of_atoms": 0.9, "density_g_per_cm3": 10.01, "volume_Å3_per_atom": 13.71, "magnetic_order": "antiferromagnetic", "kind_of_order_is_decided_in_this_method": false, "net_moment_μB_per_formula_unit": 0.0, "dimensions_of_bonding": 3, "is_polar": false, "nearest_neighbours_Å": {"Rh–Ga": 2.61, "Rh–Mn": 2.61}, "neighbours": {"Rh": "4 Mn at 2.61 Å, 4 Ga at 2.61 Å and 6 Rh (4 at 3.00 and 2 at 3.05 Å)", "Mn": "8 Rh at 2.61 Å, 4 Ga at 3.00 Å and 2 Mn at 3.05 Å", "Ga": "8 Rh at 2.61 Å, 4 Mn at 3.00 Å and 2 Ga at 3.05 Å"}, "lowest_mixture_of_other_formulas": [{"formula": "MnRh3Ga2", "space_group": "P-3m1", "share_of_atoms": 0.75, "formation_energy_eV_per_atom": -0.729, "structure_is_by_analogy": true}, {"formula": "MnRh", "space_group": "Pm-3m", "share_of_atoms": 0.25, "formation_energy_eV_per_atom": -0.42, "structure_is_from": "the Materials Project"}], "energy_above_that_mixture_meV_per_atom": -5}, "structure": {"cell": {"a": 4.24, "c": 3.051}, "sites": [["Rh", "2e", 0, 0.5, 0.5], ["Mn", "1a", 0, 0, 0], ["Ga", "1c", 0.5, 0.5, 0]], "relaxed_in": "r²SCAN", "before_relaxation": {"source": "a calculated one from the Open Quantum Materials Database", "space_group": "P4/mmm", "cell": {"a": 4.261, "c": 3.063}, "sites": [["Rh", "2e", 0, 0.5, 0.5], ["Mn", "1a", 0, 0, 0], ["Ga", "1c", 0.5, 0.5, 0]]}}, "notes_on_the_results": {"notes": ["The formation energy is relative to fcc Rh, antiferromagnetic δ-Mn (lower in r²SCAN than its usual form) and α-Ga.", "The crystal lies 24 meV per atom above another structure of this formula, one from the Materials Project in space group Fm-3m. That structure has a formation energy of −0.681 eV per atom and 13.6 Å³ per atom, and is listed with 4 atoms in its primitive cell. On its own mesh of k-points, that structure's gap is zero in r²SCAN.", "The magnetic order is undecided, since the lowest states are too close to rank with confidence.", "In its magnetic order, a distortion strains the crystal by up to 0.3% and shifts atoms by up to 0.02 Å, which is averaged out in the structure that is given."]}, "run_times": {"relaxation_and_ground_state": ["The learned potential PET-OMat, first guess at the structure, which DFT may not use (4 atoms): 7 s on 4 vCPUs (Intel Xeon).", "r²SCAN single point, 13 runs (spin-polarised): from 4 s (4 atoms, 160 k-points) to 46 s (16 atoms, 196 k-points, light settings) on 4 vCPUs, summing to 3.7 min.", "r²SCAN single point, 5 runs (spin-polarised): from 9 s (16 atoms, 224 k-points, light settings) to 76 s (16 atoms, 960 k-points) on 16 vCPUs, summing to 2.0 min.", "r²SCAN relaxation (4 atoms, 686 k-points, spin-polarised, 4 steps): 18 s on 4 vCPUs (Intel Xeon).", "r²SCAN relaxation, 4 runs (spin-polarised): from 7 s (8 atoms, 324 k-points, 4 steps) to 25 s (4 atoms, 3,840 k-points, 4 steps) on 16 vCPUs (AMD EPYC), summing to 60 s.", "r²SCAN single point with band energies (16 atoms, 960 k-points, bands at 212 k-points, spin-polarised): 51 s on 16 vCPUs (AMD EPYC).", "Together these used 79 vCPU-minutes."]}}